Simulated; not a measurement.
{"formula": "Cu6Zn5In", "space_group": "Cmmm", "property": "orbital make-up of the electronic states", "method": {"name": "r²SCAN, with Löwdin's projections of the states", "program": "our DFT code", "known_error": "In our tests on 61 crystals, our DFT code and VASP agreed within 0.05 eV on a centre and 1 point on a share nine times in ten, but another choice of orbitals often changes a share by 10 to 60% of itself, and typically moves a centre by 0.1 eV, or by 0.3 for an early metal's d and 0.7 for a metal's p."}, "notes": ["Our DFT code projects the states on free atoms' orbitals, made orthogonal by Löwdin's method, and our own script averages over energy, so counts and shares are approximate.", "A shell's centre is the mean energy of the middle 80% of its filled states, over all its element's atoms, and its marks are the means around their 10% and 90% points. Its count includes its share of the bonds, so a formally empty shell has one too.", "In our tests against measurement (in arXiv:1505.05245 and arXiv:2007.11150), r²SCAN put the d states of Zn and Cd 1.6 to 3.2 eV too high.", "Energies are from the Fermi level, and states are counted down to −12 eV, or −17 for Zn 3d, In 5s and In 5p. A shell may have gaps between its marks, so its centre is a mean and needn't be a level. Weight in a distant band can pull a mark far out, and the centre too.", "Densities of states are of both spins, and are converged to about 5%, except beside narrow peaks and in dips. Those at the Fermi level are averaged over about 0.1 eV, so beside a steep edge they take in its tail.", "These states are calculated without spin–orbit coupling, which would split In 5p."], "caution": "Some of these results are doubtful; see the notes after them.", "structure": {"cell": {"a": 4.155, "b": 12.489, "c": 6.074}, "sites": [["Cu", "4k", 0, 0, 0.2298], ["Cu", "8n", 0, 0.3267, 0.2396], ["Zn", "2b", 0.5, 0, 0], ["Zn", "4i", 0, 0.1652, 0], ["Zn", "4j", 0, 0.1683, 0.5], ["In", "2c", 0.5, 0, 0.5]], "relaxed_in": "r²SCAN", "starting_structure": "a calculated one from the Alexandria database"}, "values": {"filled_shells": {"Cu 3d": {"electrons_per_atom": 9.8, "centre_eV": -3.48, "lower_mark_eV": -4.6, "upper_mark_eV": -2.7}, "Zn 3d": {"electrons_per_atom": 10.0, "centre_eV": -7.79, "lower_mark_eV": -8.2, "upper_mark_eV": -7.2}, "In 5s": {"electrons_per_atom": 1.4, "centre_eV": -6.75, "lower_mark_eV": -9.9, "upper_mark_eV": -1.8}, "In 5p": {"electrons_per_atom": 3.3, "centre_eV": -3.93, "lower_mark_eV": -8.1, "upper_mark_eV": -0.8}}, "states_at_the_fermi_level_per_eV_per_atom": 0.23, "mean_states_per_eV_per_atom_in_ranges_from_the_fermi_level": {"−1.5 to 0 eV": 0.28, "−0.3 to 0 eV": 0.23, "0 to 0.3 eV": 0.22, "0 to 1.5 eV": 0.17}, "shares_at_the_fermi_level_percent": {"Cu 3d": 14, "In 5p": 14, "In 5s": 2, "Zn 3d": 1, "the rest": 69}, "states_at_the_fermi_level_per_eV_per_atom_of_its_element": {"Cu 3d": 0.065, "Zn 3d": 0.007, "In 5s": 0.059, "In 5p": 0.39}}, "ground_state": {"method": "r²SCAN", "program": "our DFT code", "energy_above_hull_meV_per_atom": 32, "magnetic_order": "none"}, "notes_on_the_results": {"notes": ["Within 1.5 eV of the Fermi level the density of states, per eV and atom and averaged over about 0.1 eV, is highest (0.35) at the lower end of that range. Within 1.5 eV of the Fermi level it is lowest (0.14) at +1.30 eV.", "The rest of the states lies in shells that aren't named, such as most elements' outer s, or in no orbital, as between the atoms. At the Fermi level it is so large that the named shells are a poor description. Most metals' empty p shells aren't projected on, so their neighbours' counts and shares take in part of that weight.", "The remaining notes are on the crystal's structure and ground state.", "The crystal's relaxation began in space group P2/m with 12 atoms in the primitive cell, and ended within 0.03 Å of the higher symmetry of space group Cmmm."]}, "run_times": {"this_property": ["Our DFT code, r²SCAN single point with density of states (12 atoms, 324 k-points, 2,057-point k-mesh for the density of states): 49 s on 16 vCPUs (AMD EPYC)."]}}